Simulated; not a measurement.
{"property": "hyperfine couplings of a paramagnetic defect, as ESR and ENDOR would see them", "host": "β-Si₃N₄", "formula": "Si3N4", "defect": "a vacancy of Si next to an interstitial O", "symbol": "v_Si–O_i", "charge": 3, "spin_S": "1/2", "method": "Every coupling is calculated by DFT, and not measured, in the plane-wave PAW program VASP 6.6.1 (a patched build), with the tensors as in Szász, Hornos, Marsman and Gali (Phys. Rev. B 88, 075202). Each is under its method's name: the screened hybrid HSE06; DD-PBE0, an unscreened hybrid with a share of 1/ε∞ = 0.248 of exact exchange (with ε∞ from r²SCAN in our DFT code); the meta-GGA r²SCAN; or the GGA PBEsol. With less exact exchange a trapped carrier tends to spread further. The cell has 168 sites, on r²SCAN's lattice from our DFT code, with the Γ point alone, a cutoff of 400 eV and the PAW files N, O and Si_GW. The starting structure and the spin came from an earlier search over sites, shapes and spins, in r²SCAN and HSE06 in our DFT code. HSE06 relaxed it at that spin, aiming at forces under 0.05 eV/Å. Each method was then made self-consistent at that one structure and spin, from HSE06's orbitals. The contact term includes VASP's perturbative term for the core's polarisation at N and O, which VASP finds with a GGA's potential in every method. It leaves out the frozen core's polarisation at Si. The calculation is scalar-relativistic, with no spin–orbit coupling, and so has no g shift and no orbital term. It has no vibrations either. Nuclear spins, moments and abundances are from EasySpin's table, after Stone (IAEA INDC(NDS)-0658 and 0650).", "lab_check": "For nuclei other than transition-metal guests' own, the method passed its check against 73 measured couplings of 45 centres: HSE06's median error in a coupling's size was 7%, with 65 within 30%. DD-PBE0's was 7%, r²SCAN's 10% and PBEsol's 19%. HSE06's median error in 16 measured quadrupole couplings' sizes was 8%, and 58 of 71 centres had the point group of their source's model. Signs weren't checked, and many of the measured values were read from abstracts or from others' tables. Another 8 measured centres have no finished calculation.", "known_error": "In tests in HSE06 on a few centres, the largest coupling of the atom with the most spin changed by up to 7% in a cell twice as large (5 centres, in SiC, AlN, Si₃N₄ and HfO₂), by up to 3% with a higher cutoff and finer grids (9 centres), and by under 1% when relaxed further (10). In the first two of those tests, weaker couplings changed by up to 11% and 6%. All of those were at the Γ point. For five more centres in smaller cells of InGaZnO₄, In₂O₃ and ZnO, three of them at a mean-value point, the higher cutoff and finer grids changed none by over 4%. In narrower gaps the spin reaches further, and the errors are larger: for Se⁺ in Si, in PBEsol, 512 sites on a mesh changed the nearest Si's coupling by about 20%, and a weaker one by over a factor of two. Each PAW file was tested on a few small radicals or free ions, against all-electron X2C in PySCF in the same functional, with the coupling's operator by our own code. Each isotope below has VASP's error in a for the worst test with s-like spin, and for the worst with pure p or d spin, whose a comes from polarisation alone, where there was such a test. Those errors are percentages of the all-electron HSE06 value, and a positive one lies on the side away from zero. With p or d spin, much of r²SCAN's and PBEsol's difference from HSE06 in a is this error in the core's treatment, so b and the atoms' spins compare the functionals more fairly. The field gradients weren't tested in that way. Quadrupole couplings of B, Zn, Ga, Ge and In may be somewhat off. Searching 61 defects again, with three times the random moves, found a lower state at 7 of their 183 stable charges (4%).", "definitions": "Couplings are for H = S·A·I, with the state's whole spin S, and include the sign of the isotope's magnetic moment. The isotropic part a is the contact term. The axial part b is half of the dipolar principal value of largest size, so an axial tensor has a + 2b along its axis and a − b across it. At g = 2, 28.0 MHz splits a line by 1 mT. Vzz is the electric field gradient's principal value of largest size, and η is |Vxx − Vyy|/|Vzz|. In the methods other than HSE06, b and Vzz are from the principal values whose axes lie nearest to HSE06's. An atom's spin is the net spin, in electrons, of all the space that is nearer to it than to any other atom, so a vacancy's is shared among its neighbours. The parts by angular momentum are those within its PAW sphere, which misses much of a diffuse orbital and can take in some of a neighbour's. Places are in Å from the defect's middle. They and the axes are in the Cartesian frame of the primitive cell below. A small v is a vacancy.", "structure_in_HSE06": {"in_words": "One N lies 0.75 Å from a 4-fold site of Si, with 2 N at 1.35 to 1.36 Å and 1 O at 1.37 Å. One O lies 0.77 Å from a 4-fold site of Si, with 2 N at 1.37 to 1.41 Å. A 3-fold site of N is empty, 2.39 Å from the N and 1.80 Å from the O. Those two atoms are 1.37 Å apart. A host's atom between the sites, with an empty site beside it, has sometimes just swung aside, with its bonds whole.", "atoms_as_element_x_y_z_spin": ["N 0.20 -1.06 -0.41 0.47", "O -0.47 -0.25 0.47 0.05", "N 1.54 -1.15 -0.21 0.24", "N -0.50 -1.18 -1.56 0.11", "N -0.82 -1.01 1.61 0.02", "Si 2.47 2.28 -0.06 0.00", "Si -1.69 2.75 -0.06 0.00"]}, "spin_on_all_atoms_by_element": {"HSE06": {"N": 0.89, "O": 0.05, "Si": 0.05}, "DD-PBE0": {"N": 0.89, "O": 0.05, "Si": 0.05}, "r²SCAN": {"N": 0.89, "O": 0.06, "Si": 0.05}, "PBEsol": {"N": 0.87, "O": 0.06, "Si": 0.06}}, "isotopes": {"¹⁴N": {"I": "1", "γ/2π_MHz/T": 3.078, "Q_barn": 0.02044, "natural_abundance_percent": 99.632, "tests_on_radicals": {"with s-like spin": {"all_electron_a_in_HSE06_MHz": 127, "VASP's_error_percent": {"HSE06": 2, "r²SCAN": 13, "PBEsol": 5}}, "with pure p spin": {"all_electron_a_in_HSE06_MHz": 26.2, "VASP's_error_percent": {"HSE06": 6, "r²SCAN": 67, "PBEsol": 22}}, "VASP's_error_in_b_in_HSE06_percent": 3}}, "¹⁷O": {"I": "5/2", "γ/2π_MHz/T": -5.774, "Q_barn": -0.0256, "natural_abundance_percent": 0.038, "tests_on_radicals": {"with s-like spin": {"all_electron_a_in_HSE06_MHz": -275, "VASP's_error_percent": {"HSE06": 3, "r²SCAN": 15, "PBEsol": 6}}, "with pure p spin": {"all_electron_a_in_HSE06_MHz": -58.8, "VASP's_error_percent": {"HSE06": 5, "r²SCAN": 69, "PBEsol": 19}}, "VASP's_error_in_b_in_HSE06_percent": 2}}, "²⁹Si": {"I": "1/2", "γ/2π_MHz/T": -8.465, "natural_abundance_percent": 4.6832, "tests_on_radicals": {"with s-like spin": {"all_electron_a_in_HSE06_MHz": -416, "VASP's_error_percent": {"HSE06": 1, "r²SCAN": -5, "PBEsol": 2}}, "with pure p spin": {"all_electron_a_in_HSE06_MHz": -145, "VASP's_error_percent": {"HSE06": 3, "r²SCAN": -15, "PBEsol": 8}}, "VASP's_error_in_b_in_HSE06_percent": -1}}}, "about_the_shells": "No symmetry was imposed on the runs. The approximate point group has those of the crystal's operations that keep the nearby atoms within 0.07 Å (0.2 Å in a flexible network, if its bonds match), and the main spins and their couplings within 15%, in HSE06 or on a mesh if one was run. Spins and tensors are averaged over it, since the supercell and its k-point often have less symmetry than the defect. Where they split like nuclei by more than that, the group found is too low. A shell is the nuclei of one element that lie about as far from the defect's middle and whose principal values match within about 5% of the largest, by symmetry or by chance. Its values are their mean, and its place, neighbours and axis are those of one of them. Only the defect's own atoms, those with the most spin and the most strongly coupled are given, and none that lies nearly as close to the defect's image in the next cell. The values are for one frozen structure, whose spin can be gathered on fewer atoms than ESR finds. A real centre that hops or tunnels between like distortions shows their average, and one on another of the host's sites may differ.", "approximate_point_group": "C1", "shells": [{"nucleus": "¹⁴N", "count": 1, "role": "the defect's own and the one with the most spin in HSE06", "place_Å": "0.20 -1.06 -0.41", "neighbours": "2 N at 1.35 to 1.36 Å and 1 O at 1.37 Å", "spin_on_each_atom": {"HSE06": 0.467, "DD-PBE0": 0.467, "r²SCAN": 0.449, "PBEsol": 0.402}, "spin_in_its_sphere_in_HSE06": {"s": 0.027, "p": 0.356}, "isotropic_a_MHz": {"HSE06": 63.6, "DD-PBE0": 63.1, "r²SCAN": 70.8, "PBEsol": 46.4}, "core's_part_of_a_in_HSE06_MHz": -30.7, "axial_b_MHz": {"HSE06": 31.1, "DD-PBE0": 31.1, "r²SCAN": 30.4, "PBEsol": 26.0}, "principal_values_in_HSE06_MHz": [126, 33.1, 31.9], "axis_of_b_in_HSE06": "0.32 0.85 -0.42", "quadrupole_coupling_eQVzz/h_MHz": {"HSE06": -5.67, "DD-PBE0": -5.67, "r²SCAN": -5.97, "PBEsol": -6.05}, "η_in_HSE06": 0.29}, {"nucleus": "¹⁷O", "count": 1, "role": "the defect's own", "place_Å": "-0.47 -0.25 0.47", "from_the_nearest_atom_with_the_most_spin_Å": 1.37, "neighbours": "2 N at 1.37 to 1.41 Å", "spin_on_each_atom": {"HSE06": 0.053, "DD-PBE0": 0.053, "r²SCAN": 0.058, "PBEsol": 0.062}, "spin_in_its_sphere_in_HSE06": {"p": 0.038}, "isotropic_a_MHz": {"HSE06": -0.07, "DD-PBE0": 0.06, "r²SCAN": -7.04, "PBEsol": -1.44}, "core's_part_of_a_in_HSE06_MHz": 7.53, "axial_b_MHz": {"HSE06": -12.6, "DD-PBE0": -12.6, "r²SCAN": -13.2, "PBEsol": -12.4}, "principal_values_in_HSE06_MHz": [-25.3, 13.9, 11.2], "axis_of_b_in_HSE06": "0.07 0.90 0.42", "quadrupole_coupling_eQVzz/h_MHz": {"HSE06": 17.5, "DD-PBE0": 17.5, "r²SCAN": 17.3, "PBEsol": 16.5}, "η_in_HSE06": 0.65}, {"nucleus": "²⁹Si", "count": 1, "place_Å": "0.16 -0.43 -3.02", "from_the_nearest_atom_with_the_most_spin_Å": 2.68, "neighbours": "4 N at 1.71 to 1.77 Å", "spin_on_each_atom": {"HSE06": 0.018, "DD-PBE0": 0.018, "r²SCAN": 0.019, "PBEsol": 0.019}, "spin_in_its_sphere_in_HSE06": {"s": 0.004, "p": 0.009, "d": 0.004}, "isotropic_a_MHz": {"HSE06": -35.2, "DD-PBE0": -35.3, "r²SCAN": -37.9, "PBEsol": -38.1}, "axial_b_MHz": {"HSE06": -3.87, "DD-PBE0": -3.89, "r²SCAN": -3.88, "PBEsol": -3.63}, "principal_values_in_HSE06_MHz": [-43.0, -31.8, -30.9], "axis_of_b_in_HSE06": "-0.52 -0.19 0.83"}, {"nucleus": "¹⁴N", "count": 1, "place_Å": "1.54 -1.15 -0.21", "from_the_nearest_atom_with_the_most_spin_Å": 1.35, "neighbours": "1 N at 1.35 Å and 2 Si at 1.79 to 1.89 Å", "spin_on_each_atom": {"HSE06": 0.238, "DD-PBE0": 0.239, "r²SCAN": 0.233, "PBEsol": 0.228}, "spin_in_its_sphere_in_HSE06": {"s": 0.006, "p": 0.152}, "isotropic_a_MHz": {"HSE06": 8.45, "DD-PBE0": 8.26, "r²SCAN": 12.7, "PBEsol": 4.09}, "core's_part_of_a_in_HSE06_MHz": -12.6, "axial_b_MHz": {"HSE06": 13.5, "DD-PBE0": 13.5, "r²SCAN": 13.3, "PBEsol": 12.0}, "principal_values_in_HSE06_MHz": [35.4, -5.27, -4.82], "axis_of_b_in_HSE06": "0.29 0.93 -0.22", "quadrupole_coupling_eQVzz/h_MHz": {"HSE06": 5.05, "DD-PBE0": 5.06, "r²SCAN": 5.11, "PBEsol": 4.77}, "η_in_HSE06": 0.55}, {"nucleus": "²⁹Si", "count": 1, "place_Å": "-2.14 -1.99 -1.50", "from_the_nearest_atom_with_the_most_spin_Å": 2.74, "neighbours": "4 N at 1.72 to 1.83 Å", "spin_on_each_atom": {"HSE06": 0.011, "DD-PBE0": 0.011, "r²SCAN": 0.011, "PBEsol": 0.012}, "spin_in_its_sphere_in_HSE06": {"s": 0.002, "p": 0.005, "d": 0.003}, "isotropic_a_MHz": {"HSE06": -19.5, "DD-PBE0": -19.7, "r²SCAN": -20.9, "PBEsol": -21.7}, "axial_b_MHz": {"HSE06": -2.78, "DD-PBE0": -2.79, "r²SCAN": -2.77, "PBEsol": -2.69}, "principal_values_in_HSE06_MHz": [-25.1, -16.9, -16.6], "axis_of_b_in_HSE06": "0.97 0.21 0.13"}, {"nucleus": "¹⁴N", "count": 1, "place_Å": "-0.50 -1.18 -1.56", "from_the_nearest_atom_with_the_most_spin_Å": 1.36, "neighbours": "1 N at 1.36 Å and 2 Si at 1.77 to 1.83 Å", "spin_on_each_atom": {"HSE06": 0.107, "DD-PBE0": 0.107, "r²SCAN": 0.109, "PBEsol": 0.121}, "spin_in_its_sphere_in_HSE06": {"s": 0.002, "p": 0.062}, "isotropic_a_MHz": {"HSE06": 3.16, "DD-PBE0": 3.05, "r²SCAN": 5.93, "PBEsol": 2.41}, "core's_part_of_a_in_HSE06_MHz": -5.21, "axial_b_MHz": {"HSE06": 6.33, "DD-PBE0": 6.32, "r²SCAN": 6.48, "PBEsol": 6.36}, "principal_values_in_HSE06_MHz": [15.8, -3.41, -2.94], "axis_of_b_in_HSE06": "-0.06 0.99 -0.15", "quadrupole_coupling_eQVzz/h_MHz": {"HSE06": 5.79, "DD-PBE0": 5.79, "r²SCAN": 5.78, "PBEsol": 5.36}, "η_in_HSE06": 0.7}, {"nucleus": "²⁹Si", "count": 1, "place_Å": "2.42 -1.57 1.40", "from_the_nearest_atom_with_the_most_spin_Å": 2.91, "neighbours": "4 N at 1.71 to 1.89 Å", "spin_on_each_atom": {"HSE06": 0.011, "DD-PBE0": 0.011, "r²SCAN": 0.011, "PBEsol": 0.013}, "spin_in_its_sphere_in_HSE06": {"s": 0.001, "p": 0.003, "d": 0.003}, "isotropic_a_MHz": {"HSE06": -9.43, "DD-PBE0": -9.52, "r²SCAN": -10.1, "PBEsol": -12.2}, "axial_b_MHz": {"HSE06": -2.19, "DD-PBE0": -2.2, "r²SCAN": -2.14, "PBEsol": -2.21}, "principal_values_in_HSE06_MHz": [-13.8, -7.61, -6.86], "axis_of_b_in_HSE06": "0.56 0.05 0.83"}, {"nucleus": "¹⁴N", "count": 1, "place_Å": "-0.82 -1.01 1.61", "from_the_nearest_atom_with_the_most_spin_Å": 2.26, "neighbours": "1 O at 1.41 Å and 2 Si at 1.72 to 1.74 Å", "spin_on_each_atom": {"HSE06": 0.015, "DD-PBE0": 0.015, "r²SCAN": 0.015, "PBEsol": 0.016}, "spin_in_its_sphere_in_HSE06": {"s": 0.002, "p": 0.011}, "isotropic_a_MHz": {"HSE06": 5.57, "DD-PBE0": 5.6, "r²SCAN": 6.34, "PBEsol": 6.33}, "core's_part_of_a_in_HSE06_MHz": -0.72, "axial_b_MHz": {"HSE06": 1.22, "DD-PBE0": 1.22, "r²SCAN": 1.24, "PBEsol": 1.22}, "principal_values_in_HSE06_MHz": [8.01, 4.43, 4.28], "axis_of_b_in_HSE06": "-0.49 -0.25 0.83", "quadrupole_coupling_eQVzz/h_MHz": {"HSE06": 7.92, "DD-PBE0": 7.92, "r²SCAN": 7.9, "PBEsol": 7.38}, "η_in_HSE06": 0.51}], "agreement_between_methods": {"about": "Each is against HSE06. The overlap is 1 − Σ|s − s′|/Σ(|s| + |s′|) over all atoms, and is 1 where their spins are the same. The counts and the mean are over the shells above that have a principal value of 5 MHz or more in HSE06, and the mean is of the changes' sizes, in the principal value whose axis lies nearest to that of HSE06's largest. DD-PBE0 has nearly HSE06's share of exact exchange in this host, so their agreement is little test.", "DD-PBE0": {"overlap_of_the_atoms'_spins": 1.0, "shells_with_the_same_sign_of_a": "7 of 8", "same_strongest_shell": true, "mean_change_in_the_largest_principal_value_percent": 1}, "r²SCAN": {"overlap_of_the_atoms'_spins": 0.98, "shells_with_the_same_sign_of_a": "8 of 8", "same_strongest_shell": true, "mean_change_in_the_largest_principal_value_percent": 12}, "PBEsol": {"overlap_of_the_atoms'_spins": 0.93, "shells_with_the_same_sign_of_a": "8 of 8", "same_strongest_shell": true, "mean_change_in_the_largest_principal_value_percent": 12}}, "host_crystal": {"space_group": "P6_3/m", "primitive_cell_Å": ["0.0000 0.0000 -2.9061", "3.8027 -6.5865 0.0000", "-7.6055 0.0000 0.0000"], "supercell_matrix": [[0, 2, 1], [0, 1, -1], [-4, -1, 0]], "nearest_image_Å": 13.2}, "run_times": ["a rough start in PBEsol or PBEsol+U, an HSE06 relaxation, and the couplings in HSE06 and then in the three other methods, in VASP (168 atoms): 2,992 s on 16 vCPUs (Intel Xeon)."]}